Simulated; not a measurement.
{"material": "amorphous SiO₂/largely crystalline HfO₂ with an oxide layer of Mg, at 10.9×10¹⁴ cations/cm²", "family": "thinner and thicker dipole layers between amorphous silica and largely crystalline hafnia", "design": {"dopant": "Mg", "codopant": null, "share": 50, "cations": 12}, "added_cations_1e14_per_cm2": {"Mg": 10.88}, "method": "Learned potentials made this structure. NEP89 quenched the two films, and PET-MAD relaxed them, and then, with every mass set to 25 u, melted the middle of the stack at 5000 K, held it at 3200 K for 4.5 ps, cooled it to 1400 K in 9 ps and then to 100 K, and relaxed it. r²SCAN at 500 eV (PAW, Γ point, dipole correction) then relaxed it for up to 12 steps, towards 0.12 eV/Å. Atoms tagged 0 stayed where the potentials put them, and those tagged 2 moved as one body. The undoped stacks' and crystalline oxides' values were calculated beforehand in the DFT code, with the same PAW files. A threshold shift is the vacuum step of a blank, which is the same stack with a layer of HfO₂, less this stack's. The blank's layer has as many cations as this one. What HSE06 adds to the blank is taken from a blank with eight. No cell was tested for whether bonds still join the silica to the hafnia.", "check_against_measurements": "At this dose the method failed its check. With La, Al and Y, mean shifts from the blank were 0.37 V off, where predicting no shift gives 0.29, though the three came out in the measured order. From the stack with no layer, which wasn't the check's zero, they were 0.20 V off. The measured values were interpolated or scaled from other doses, and the other elements and quantities are unchecked at this one. Measured with Mg alone, in other stacks: −0.2 V (Ritzenthaler et al., ICICDT 2015) and −0.5 V (Sato et al., VLSI Symposium 2008), both at unknown doses.", "limits": "There is no silicon channel, gate metal or fixed charge, and the layer was put at the interface by hand. The potentials have no explicit long-range electrostatics. PET-MAD's energies favour large dipoles more than r²SCAN's do, so it probably exaggerates differences between layers. The slab's free faces can set its gap. The melt's height is fixed by an assumed volume for each oxide, which the added thickness mostly repeats.", "note": "This is one small glass. Its step scatters from glass to glass by 0.6 to 1.2 V, depending on the layer, so only the mean of many is a prediction. A state's shares are as the DFT code divides it among the atoms, and another division would give other shares.", "zero_of_the_shifts": "The blank only adds HfO₂ to HfO₂, which should shift nothing, yet its vacuum step lies 0.41 ± 0.05 V from that of the stack with no layer, for an unknown cause. So the zero of these shifts is unsure by about that much, and those from the blank were mostly more negative than the measured ones.", "threshold_shift_of_all_cells_V": {"mean": -0.498, "standard_error": 0.091, "cells": 128, "mean_from_the_stack_with_no_layer": -0.088}, "r2SCAN": {"vacuum_step_hafnia_less_silica_eV": -1.135, "slab_gap_eV": 4.236, "highest_filled_state_shares": {"Si": 0.02, "O": 0.95, "Hf": 0.01, "Mg": 0.01}, "lowest_empty_state_shares": {"Si": 0.0, "O": 0.43, "Hf": 0.55, "Mg": 0.02}, "threshold_shift_V": -0.381, "largest_force_left_eV_per_angstrom": 0.074, "dopants": {"Mg": {"effective_coordination_number": 3.97, "oxygen_bond_angstrom": 2.006, "share_of_its_oxygens_on_Si": 0.55, "share_of_its_oxygens_on_Hf": 0.52}}, "Si_O_Si_bridges": 39, "oxygens_on_one_Si": 18, "O_O_bonds": 0}, "structure_from_the_learned_potentials": {"cell_angstrom": [10.5, 10.5, 29.0], "elements": "Si Si O O O Si O Si Si O O Si O O Si O O O O O O Si O O Si Si Si Si O O O Si O O O O Si O Si O O O O O Si O O O Si O O Si O Si O O Si O O O Si O Si O O O O O Si O Si O Hf O Hf O O O O O O O O O Hf Hf Hf Hf O O O O O O O Hf Hf Hf O O O O O Hf Hf O O O O Hf O Hf O O O Hf O Hf Hf O Hf O O Hf O O O O Hf Hf Hf O Hf O O O O O Hf O Hf O O O O Mg O Mg O Mg Mg O O O O Mg O O Mg Mg Mg O Mg Mg Mg O O Mg", "tags": "110100111011100001001011010000100110001000000011011111000101111100111011111111111121212121222112112221222221222212122122121212212121112121111222111111111111111111111111", "positions_angstrom": [[8.848, 4.692, 12.024], [5.692, 7.558, 9.56], [6.332, 1.3, 5.218], [4.346, 3.626, 13.655], [5.314, 8.679, 8.425], [4.929, 1.329, 6.071], [3.584, 2.17, 11.456], [7.5, 2.047, 11.768], [2.807, 0.514, 15.464], [9.841, 3.925, 6.945], [6.09, 2.935, 11.543], [9.87, 4.499, 14.927], [0.931, 2.877, 11.372], [1.359, 10.039, 5.464], [8.41, 9.022, 7.412], [3.289, 8.158, 5.644], [5.456, 6.79, 6.441], [8.668, 3.12, 11.545], [3.045, 9.826, 7.657], [9.927, 9.384, 6.983], [4.528, 6.436, 9.985], [8.284, 3.799, 7.406], [1.842, 0.822, 10.071], [3.274, 2.038, 15.456], [10.483, 0.13, 6.109], [9.662, 8.779, 12.887], [7.74, 1.018, 5.992], [6.879, 6.454, 7.135], [4.402, 2.863, 6.151], [0.426, 1.409, 6.979], [7.504, 0.684, 10.845], [3.821, 6.833, 6.424], [3.861, 0.31, 5.381], [8.925, 4.527, 16.274], [8.878, 4.713, 13.642], [8.003, 7.577, 6.807], [0.567, 2.962, 7.371], [3.082, 6.84, 7.902], [0.591, 1.851, 10.139], [7.867, 2.301, 6.978], [8.279, 9.181, 9.004], [9.19, 0.723, 5.238], [6.716, 6.516, 8.754], [3.444, 5.372, 5.797], [4.472, 10.071, 8.43], [1.948, 3.514, 6.796], [7.509, 2.384, 18.166], [4.379, 0.084, 9.95], [2.856, 9.693, 6.027], [0.699, 8.212, 12.962], [9.826, 0.862, 9.942], [3.32, 5.739, 9.115], [6.243, 8.244, 10.872], [6.424, 0.658, 14.015], [8.104, 3.951, 8.998], [0.556, 2.949, 8.989], [3.469, 4.04, 6.747], [1.447, 0.444, 14.574], [7.447, 10.14, 6.774], [9.414, 10.013, 13.896], [4.747, 2.596, 12.52], [3.179, 10.007, 12.002], [1.229, 4.508, 11.344], [10.245, 5.214, 11.352], [3.98, 4.497, 8.252], [5.157, 0.792, 7.605], [2.137, 5.191, 10.089], [7.595, 1.592, 13.336], [3.191, 0.678, 10.919], [7.414, 4.981, 6.71], [8.721, 10.203, 10.256], [9.333, 9.208, 11.338], [7.552, 6.384, 19.688], [0.936, 7.516, 17.853], [7.531, 0.653, 17.219], [5.672, 5.46, 19.473], [2.678, 0.088, 19.705], [0.393, 4.802, 18.462], [2.528, 10.382, 16.928], [8.622, 9.454, 16.437], [5.92, 4.514, 16.644], [0.289, 9.948, 18.82], [2.441, 9.474, 23.774], [5.981, 7.847, 20.154], [2.439, 2.79, 22.248], [2.289, 3.738, 18.126], [5.939, 8.039, 22.254], [9.249, 8.72, 18.14], [4.19, 6.635, 21.768], [9.717, 2.485, 19.929], [9.441, 9.47, 23.779], [7.689, 9.157, 21.961], [2.439, 1.414, 23.721], [7.744, 7.245, 17.917], [7.539, 5.525, 11.564], [4.192, 0.124, 23.346], [2.268, 9.158, 18.39], [9.403, 3.23, 17.956], [2.44, 6.664, 23.724], [0.69, 9.157, 21.958], [0.692, 6.636, 21.767], [0.354, 5.787, 15.027], [0.689, 3.907, 21.956], [5.94, 2.791, 22.248], [7.691, 0.123, 23.347], [2.437, 4.222, 23.775], [7.688, 6.637, 21.768], [2.726, 5.434, 19.236], [4.188, 1.386, 21.764], [7.69, 5.374, 23.347], [0.692, 1.385, 21.763], [9.44, 2.79, 22.248], [9.211, 1.59, 16.631], [5.941, 4.218, 23.778], [5.72, 2.676, 20.188], [4.189, 5.374, 23.349], [7.691, 1.386, 21.764], [4.615, 7.983, 14.826], [0.69, 5.373, 23.346], [9.44, 6.661, 23.721], [0.798, 1.266, 19.657], [4.19, 3.908, 21.96], [2.339, 7.805, 20.134], [9.44, 8.04, 22.252], [4.192, 2.912, 18.076], [4.193, 9.16, 21.957], [9.44, 1.41, 23.717], [9.481, 7.378, 19.938], [2.441, 8.04, 22.251], [4.275, 1.432, 19.555], [0.691, 0.124, 23.344], [8.059, 4.668, 18.9], [4.175, 6.778, 19.677], [7.843, 9.863, 18.834], [5.939, 9.468, 23.782], [6.424, 7.397, 15.467], [9.44, 4.22, 23.776], [2.41, 2.622, 20.053], [6.126, 3.755, 18.481], [4.906, 7.555, 13.004], [0.827, 6.389, 19.586], [5.941, 1.408, 23.716], [7.69, 3.908, 21.958], [5.937, 6.659, 23.723], [2.652, 4.513, 16.321], [2.174, 3.475, 14.338], [2.802, 7.174, 15.0], [10.124, 1.124, 14.891], [3.747, 9.836, 14.745], [5.962, 9.061, 18.666], [6.758, 4.715, 10.01], [6.46, 9.586, 13.668], [8.556, 7.657, 13.309], [0.222, 3.127, 14.722], [4.116, 8.131, 18.183], [1.688, 6.271, 16.334], [5.454, 0.376, 18.373], [6.392, 0.895, 15.592], [7.868, 8.717, 14.811], [1.465, 6.537, 13.604], [2.046, 9.501, 13.45], [0.882, 2.317, 17.907], [7.302, 5.88, 16.387], [5.093, 9.355, 12.11], [6.862, 7.146, 12.45], [1.926, 4.836, 12.754], [5.133, 1.123, 13.131], [4.472, 3.568, 15.752]]}, "structure_after_r2SCAN": {"cell_angstrom": [10.5, 10.5, 29.0], "elements": "Si Si O O O Si O Si Si O O Si O O Si O O O O O O Si O O Si Si Si Si O O O Si O O O O Si O Si O O O O O Si O O O Si O O Si O Si O O Si O O O Si O Si O O O O O Si O Si O Hf O Hf O O O O O O O O O Hf Hf Hf Hf O O O O O O O Hf Hf Hf O O O O O Hf Hf O O O O Hf O Hf O O O Hf O Hf Hf O Hf O O Hf O O O O Hf Hf Hf O Hf O O O O O Hf O Hf O O O O Mg O Mg O Mg Mg O O O O Mg O O Mg Mg Mg O Mg Mg Mg O O Mg", "tags": "110100111011100001001011010000100110001000000011011111000101111100111011111111111121212121222112112221222221222212122122121212212121112121111222111111111111111111111111", "positions_angstrom": [[8.938, 4.562, 12.122], [5.694, 7.559, 9.557], [6.332, 1.3, 5.218], [4.497, 3.365, 13.798], [5.314, 8.679, 8.425], [4.929, 1.329, 6.071], [3.657, 1.999, 11.63], [7.619, 1.917, 11.831], [3.033, 0.127, 15.521], [9.841, 3.925, 6.945], [6.184, 2.758, 11.655], [10.046, 4.158, 14.97], [1.008, 2.8, 11.361], [1.359, 10.039, 5.464], [8.41, 9.022, 7.412], [3.289, 8.158, 5.644], [5.456, 6.79, 6.441], [8.753, 3.016, 11.565], [3.045, 9.826, 7.657], [9.927, 9.384, 6.983], [4.516, 6.459, 9.982], [8.284, 3.799, 7.406], [1.93, 0.805, 10.056], [3.475, 1.653, 15.483], [10.483, 0.13, 6.109], [9.811, 8.588, 12.833], [7.74, 1.018, 5.992], [6.879, 6.454, 7.135], [4.402, 2.863, 6.151], [0.426, 1.409, 6.979], [7.621, 0.575, 10.896], [3.821, 6.833, 6.424], [3.861, 0.31, 5.381], [9.146, 4.108, 16.337], [8.993, 4.468, 13.743], [8.003, 7.577, 6.807], [0.567, 2.962, 7.371], [3.082, 6.84, 7.902], [0.657, 1.811, 10.11], [7.867, 2.301, 6.978], [8.279, 9.181, 9.004], [9.19, 0.723, 5.238], [6.716, 6.516, 8.754], [3.444, 5.372, 5.797], [4.472, 10.071, 8.43], [1.948, 3.514, 6.796], [7.781, 1.93, 18.204], [4.427, 0.088, 9.944], [2.856, 9.693, 6.027], [0.836, 7.982, 12.922], [9.919, 0.782, 9.936], [3.323, 5.738, 9.118], [6.267, 8.197, 10.885], [6.662, 0.392, 14.03], [8.104, 3.951, 8.998], [0.556, 2.949, 8.989], [3.469, 4.04, 6.747], [1.621, 0.03, 14.733], [7.447, 10.14, 6.774], [9.582, 9.797, 13.872], [4.884, 2.359, 12.634], [3.226, 9.852, 11.974], [1.326, 4.418, 11.388], [10.339, 5.123, 11.488], [3.98, 4.497, 8.252], [5.157, 0.792, 7.605], [2.171, 5.158, 10.118], [7.762, 1.424, 13.382], [3.241, 0.577, 10.947], [7.414, 4.981, 6.71], [8.819, 10.121, 10.266], [9.471, 9.083, 11.298], [7.848, 5.924, 19.702], [1.208, 7.06, 17.89], [7.808, 0.212, 17.258], [5.964, 4.99, 19.516], [2.968, -0.404, 19.738], [0.668, 4.335, 18.508], [2.914, 9.938, 16.979], [8.901, 9.01, 16.438], [6.166, 4.101, 16.698], [0.59, 9.488, 18.8], [2.74, 8.946, 23.79], [6.269, 7.378, 20.161], [2.738, 2.262, 22.264], [2.557, 3.277, 18.163], [6.238, 7.511, 22.27], [9.546, 8.252, 18.124], [4.489, 6.107, 21.784], [10.002, 1.989, 19.958], [9.74, 8.942, 23.794], [7.988, 8.629, 21.977], [2.738, 0.886, 23.737], [8.019, 6.782, 17.919], [7.621, 5.392, 11.666], [4.491, -0.404, 23.362], [2.564, 8.691, 18.414], [9.671, 2.789, 18.008], [2.739, 6.136, 23.739], [0.989, 8.629, 21.974], [0.992, 6.108, 21.783], [0.522, 5.454, 15.092], [0.988, 3.379, 21.971], [6.239, 2.262, 22.264], [7.99, -0.405, 23.363], [2.736, 3.694, 23.791], [7.987, 6.109, 21.784], [3.011, 4.96, 19.265], [4.488, 0.858, 21.78], [7.989, 4.846, 23.363], [0.991, 0.857, 21.778], [9.739, 2.262, 22.264], [9.48, 1.17, 16.673], [6.24, 3.69, 23.793], [5.997, 2.176, 20.194], [4.488, 4.846, 23.365], [7.99, 0.858, 21.78], [4.755, 7.63, 14.869], [0.99, 4.845, 23.362], [9.739, 6.132, 23.737], [1.089, 0.788, 19.67], [4.489, 3.38, 21.976], [2.637, 7.328, 20.15], [9.739, 7.512, 22.268], [4.468, 2.444, 18.079], [4.492, 8.632, 21.973], [9.739, 0.882, 23.733], [9.77, 6.917, 19.954], [2.74, 7.512, 22.267], [4.561, 0.947, 19.553], [0.99, -0.404, 23.36], [8.342, 4.195, 18.973], [4.469, 6.301, 19.691], [8.157, 9.396, 18.841], [6.238, 8.94, 23.798], [6.599, 7.082, 15.481], [9.74, 3.692, 23.791], [2.705, 2.132, 20.062], [6.402, 3.302, 18.518], [5.023, 7.348, 13.028], [1.117, 5.924, 19.615], [6.24, 0.88, 23.731], [7.99, 3.38, 21.974], [6.236, 6.131, 23.739], [2.872, 4.111, 16.364], [2.395, 3.244, 14.396], [2.947, 6.84, 15.048], [10.353, 0.816, 14.927], [3.951, 9.496, 14.683], [6.272, 8.554, 18.635], [6.824, 4.672, 10.082], [6.7, 9.337, 13.619], [8.733, 7.441, 13.244], [0.424, 2.815, 14.703], [4.401, 7.635, 18.178], [1.909, 5.854, 16.379], [5.752, -0.117, 18.38], [6.668, 0.524, 15.623], [8.053, 8.41, 14.808], [1.542, 6.313, 13.662], [2.188, 9.239, 13.444], [1.162, 1.852, 17.933], [7.492, 5.499, 16.359], [5.139, 9.225, 12.246], [6.982, 7.095, 12.42], [2.088, 4.665, 12.779], [5.319, 0.868, 13.194], [4.696, 3.151, 15.847]]}, "run_times": ["melt and quench of 2 cells with the learned potential PET-MAD, 64 runs (168 atoms): 2,048 to 5,435 s each on 4 vCPUs (AMD EPYC, Intel Xeon).", "r²SCAN relaxation, 128 runs (168 atoms): 111 to 1,016 s each on 16 vCPUs (AMD EPYC, Intel Xeon).", "HSE06 single point, 4 runs (168 atoms): 385 to 671 s each on 16 vCPUs (AMD EPYC, Intel Xeon)."]}